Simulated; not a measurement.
{"formula": "ScTaS4", "space_group": "C2/m", "property": "dielectric response", "method": {"name": "r²SCAN perturbation theory for the field, and r²SCAN+rVV10 finite displacements for the vibrations, at 0 K", "program": "dft", "known_error": "In our tests against measurements, in r²SCAN, electronic permittivities were typically 5% off (81 crystals)."}, "notes": ["The values leave out spin–orbit coupling."], "caution": "Some of these results are doubtful; see the notes after them.", "values": {"static_permittivity": null, "electronic_permittivity": null, "ionic_permittivity": null, "refractive_index": null, "principal_refractive_indices": null, "birefringence": null, "reflectance_below_the_gap": null, "electronic_polarisability_Å3_per_formula_unit": null, "static_permittivity_tensor": null, "electronic_permittivity_tensor": null, "born_charges_e": null, "infrared_active_frequencies_cm-1": null, "permittivity_that_each_adds": null, "other_optical_frequencies_cm-1": null, "highest_polar_longitudinal_frequency_cm-1": null}, "structure": {"cell": {"a": 13.129, "b": 3.543, "c": 6.21, "beta": 118.15}, "sites": [["Sc", "2a", 0, 0, 0], ["Ta", "2d", 0, 0.5, 0.5], ["S", "4i", 0.1239, 0, 0.7782], ["S", "4i", 0.3781, 0, 0.6947]], "relaxed_in": "r²SCAN+rVV10", "starting_structure": "a calculated one from the Alexandria database"}, "ground_state": {"method": "r²SCAN+rVV10", "program": "dft", "energy_above_hull_meV_per_atom": 20, "magnetic_order": "none"}, "notes_on_the_results": {"notes": ["The numbers that follow are only as calculated, and are too unsure to count as results. In r²SCAN+rVV10 the least direct gap is only 0.24 eV, under our limit of 0.3 eV, below which the response to a field may not be converged.", "Electronic permittivity ε∞, with the ions held: 15.82 along b, and from 6.68 to 11.09 in the plane of a and c, with a mean of 11.20. Well below the gap and above the vibrations, the mean gives a refractive index of 3.346, and the birefringence is 1.393. Light that passes straight through the layers has indices of 3.328 and 3.977, which differ by 0.650. The least direct gap is only 0.24 eV in r²SCAN+rVV10, whose gaps are usually too narrow, so the electronic permittivity and the figures that grow with it may be too large. In our tests r²SCAN's ε∞ was 7% above measurement in GaAs, but 29% in Cu₂O, whose band edge has d states.", "Born charges in e, as means over directions: Sc +3.46 (principal values +0.82, +3.78 and +5.76), Ta +7.61 (principal values +3.18, +7.97 and +11.69), S1 −3.09 (principal values −5.55, −2.65 and −1.06), S2 −2.45 (principal values −4.20, −2.18 and −0.97).", "The static permittivity is too unsure to count as a result. A vibration at Γ is imaginary, at 120i cm⁻¹, so in r²SCAN+rVV10 the crystal would distort, unless zero-point motion or heat holds it. The ions' response holds only at a minimum. Moving the atoms along the vibration at 120i cm⁻¹ would lower the space group to C2. From the electrons and the real vibrations alone, the static permittivity would be 26.9 along b, and from 8.15 to 51.8 in the plane of a and c, with a mean of 29.0. That leaves out a polar vibration that came out imaginary or at zero, so a real crystal's value may be far higher for a field along that vibration's dipole.", "Optical vibrations at Γ, without the longitudinal shift, in cm⁻¹: 120i*, 80*, 139*, 157*, 217*, 232, 242, 258*, 264, 275*, 310, 315, 325*, 354*, 368. Those marked * are infrared-active. The lowest optical vibration's kinetic energy is 50% S and 44% Ta, and the highest one's 100% S. With the field that a long polar wave brings, the highest frequency in any direction is 372 cm⁻¹, and that vibration's kinetic energy is 60% Sc and 38% S.", "By site, the lowest vibration's kinetic energy is 44% Ta and 43% S1.", "The remaining notes are on the crystal's structure and ground state.", "In r²SCAN+rVV10, a gap as narrow as this crystal's is often half the real one, or less."]}, "run_times": {"this_property": ["r²SCAN+rVV10 finite-difference Γ-point phonons with their ground state (6 atoms, 288 k-points): 67 s on 16 vCPUs (Intel Xeon).", "r²SCAN DFPT permittivity and Born charges with their ground state (6 atoms, 288 k-points, 2,400-point k-mesh for the density and further k-points of its own for the field's response): 91 s on 16 vCPUs (Intel Xeon).", "Together these used 42 vCPU-minutes."]}}